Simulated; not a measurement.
{"formula": "C26H22N4O4", "space_group": "P-1", "property": "relaxed structure and formation energy", "method": {"name": "r²SCAN+rVV10", "program": "dft", "known_error": "On molecular and organic crystals with hydrogen in our tests, none with a Hubbard U, it put 14 formation energies 0.1 eV per atom below their measured enthalpies, and made volumes 5% too small, on average. Its competing phases and elements may have used any of our builds. Put on one zero, their energies agreed within 0.13 meV per atom in nine of ten, but about one magnetic run in fifty ended in another state."}, "notes": ["The hull is built from a list of measured and predicted phases of these elements, in the same method. Most of those were relaxed by a learned potential and then loosely by DFT, which in a few left the potential's cell as it was.", "The formation energy leaves out zero-point energy, which matters with so much hydrogen.", "The cohesive energy is relative to free atoms, and not to free molecules.", "An organic compound can lie far above the hull and still keep, since its bonds change only over high barriers.", "The groups are judged by their atoms' distances, and leave out bonds to metals.", "A label such as C1 counts that element's sites, in the structure's order.", "The formation energy is relative to graphite, H₂ molecules, O₂ molecules and N₂ molecules.", "Our list of phases has no other structure of this formula, so none was compared.", "In a crystal of molecules, the gap in r²SCAN+rVV10 was typically 35 to 45% narrower than by G₀W₀ in our tests."], "structure": {"cell": {"a": 4.349, "b": 11.24, "c": 11.892, "alpha": 108.54, "beta": 100.41, "gamma": 99}, "sites": [["C", "2i", 0.0203, 0.3962, 0.1286], ["C", "2i", 0.0474, 0.8545, 0.0303], ["C", "2i", 0.1162, 0.2496, 0.9475], ["C", "2i", 0.1447, 0.7077, 0.85], ["C", "2i", 0.1492, 0.3751, 0.0273], ["C", "2i", 0.1777, 0.8331, 0.9294], ["C", "2i", 0.2228, 0.4109, 0.552], ["C", "2i", 0.2523, 0.2232, 0.8386], ["C", "2i", 0.3056, 0.8895, 0.5453], ["C", "2i", 0.3244, 0.8269, 0.4265], ["C", "2i", 0.3848, 0.3066, 0.5136], ["C", "2i", 0.3901, 0.2476, 0.3916], ["C", "2i", 0.4547, 0.8524, 0.638], ["H", "2i", 0.0467, 0.494, 0.1902], ["H", "2i", 0.0713, 0.9511, 0.0935], ["H", "2i", 0.1823, 0.9672, 0.5667], ["H", "2i", 0.2332, 0.4529, 0.6495], ["H", "2i", 0.2451, 0.6904, 0.7708], ["H", "2i", 0.2205, 0.8561, 0.3524], ["H", "2i", 0.276, 0.456, 0.0106], ["H", "2i", 0.3059, 0.9143, 0.9127], ["H", "2i", 0.2719, 0.2809, 0.3231], ["H", "2i", 0.4429, 0.3043, 0.7385], ["H", "2i", 0.4474, 0.9022, 0.7315], ["O", "2i", 0.2477, 0.1143, 0.772], ["O", "2i", 0.373, 0.3286, 0.8188], ["N", "2i", 0.0707, 0.4509, 0.4733], ["N", "2i", 0.4753, 0.7311, 0.3971]], "relaxed_in": "r²SCAN+rVV10", "before_relaxation": {"source": "a measured one from the Crystallography Open Database", "space_group": "P-1", "cell": {"a": 4.451, "b": 11.363, "c": 12.061, "alpha": 108.98, "beta": 99.83, "gamma": 97.85}, "sites": [["C", "2i", 0.0305, 0.3952, 0.1297], ["C", "2i", 0.0455, 0.8507, 0.0327], ["C", "2i", 0.1172, 0.2512, 0.9473], ["C", "2i", 0.1331, 0.7064, 0.8511], ["C", "2i", 0.1556, 0.374, 0.0286], ["C", "2i", 0.1716, 0.8293, 0.9323], ["C", "2i", 0.2167, 0.4106, 0.5499], ["C", "2i", 0.2477, 0.2241, 0.8373], ["C", "2i", 0.3052, 0.8874, 0.5455], ["C", "2i", 0.3304, 0.8253, 0.4288], ["C", "2i", 0.3831, 0.3065, 0.5122], ["C", "2i", 0.3967, 0.2485, 0.3924], ["C", "2i", 0.4469, 0.8501, 0.6364], ["H", "2i", 0.0572, 0.4792, 0.1856], ["H", "2i", 0.0702, 0.9349, 0.0878], ["H", "2i", 0.1932, 0.9541, 0.5627], ["H", "2i", 0.2154, 0.4484, 0.6326], ["H", "2i", 0.2192, 0.6919, 0.7822], ["H", "2i", 0.2344, 0.8515, 0.3668], ["H", "2i", 0.2674, 0.4436, 0.0152], ["H", "2i", 0.2846, 0.8987, 0.9191], ["H", "2i", 0.2998, 0.2764, 0.3317], ["H", "2i", 0.416, 0.308, 0.7521], ["H", "2i", 0.4365, 0.8918, 0.7175], ["O", "2i", 0.2402, 0.1175, 0.7699], ["O", "2i", 0.3657, 0.3286, 0.8194], ["N", "2i", 0.0739, 0.4508, 0.473], ["N", "2i", 0.4834, 0.7302, 0.3993]]}}, "values": {"formation_energy_eV_per_atom": -0.125, "energy_above_hull_meV_per_atom": 224, "cohesive_energy_eV_per_atom": 5.17, "band_gap_eV": 2.21, "gap_is_direct": false, "least_direct_gap_eV": 2.36, "density_g_per_cm3": 1.43, "volume_Å3_per_atom": 9.42, "magnetic_order": "none", "covalent_groups_of_non_metals_per_formula_unit": {"C7H6O2": 2, "C12H10N4": 1}, "dimensions_of_bonding": 0, "is_polar": false, "nearest_neighbours_Å": {"H–O": 1.02, "C–H": 1.08, "C–O": 1.22, "C–N": 1.29, "C–C": 1.38}, "neighbours": {"C1, C2, C4, C5, C6, C9, C12 and C13": "1 H at 1.08 to 1.09 Å and 2 C at 1.38 to 1.40 Å (C–C–C 119 to 120°)", "C3": "3 C (2 at 1.40 and 1 at 1.48 Å)", "C7 and C10": "1 H at 1.08 to 1.09 Å, 1 N at 1.29 to 1.33 Å and 1 C at 1.39 to 1.45 Å (N–C–C 121 to 123°)", "C8": "2 O at 1.22 and 1.33 Å (123° apart) and 1 C at 1.48 Å", "C11": "1 N at 1.35 Å and 2 C at 1.40 and 1.45 Å", "H1, H2, H3, H4, H5, H6, H7, H8, H9 and H11": "1 C at 1.08 to 1.09 Å", "H10": "1 O at 1.02 Å, facing 1 N at 1.65 Å (O–H···N 174°)", "O1": "1 C at 1.22 Å", "O2": "1 H at 1.02 Å and 1 C at 1.33 Å", "N1": "1 C at 1.29 Å and 1 N at 1.38 Å (C–N–N 112°)", "N2": "2 C at 1.33 and 1.35 Å (119° apart)"}, "lowest_mixture_of_other_formulas": [{"formula": "NH3·H2O", "space_group": "Pbca", "share_of_atoms": 0.5, "formation_energy_eV_per_atom": -0.675}, {"formula": "C", "share_of_atoms": 0.455}, {"formula": "CH4", "space_group": "I-43m", "share_of_atoms": 0.045, "formation_energy_eV_per_atom": -0.258, "structure_is_from": "the Materials Project"}], "energy_above_that_mixture_meV_per_atom": 224}, "measured": ["Measured at 98 K: a = 4.451 Å, b = 11.363 Å, c = 12.061 Å, α = 108.98°, β = 99.83° and γ = 97.85° (Arman et al., Acta Crystallographica E, 2010; COD 2227612). The relaxed volume is 5.1% smaller. In the measured cell, the relaxed fractional coordinates put every atom but H within 0.07 Å of its measured place, and every H within 0.24 Å. A measured place of H is often rough, above all where it was found with X-rays, which hardly see H and put it too near the atom that it is bonded to."], "notes_on_the_results": {"notes": ["DFT reaches this structure both by itself and after a learned potential has taken the relaxation's first steps. No distortion of lower symmetry was looked for, except any that an order of spins or orbitals brings, so the crystal may be unstable against one.", "Its volume ends 5% smaller than in the measured structure from which it began. The calculation leaves out thermal and zero-point expansion.", "The strongest bonds, judged by their lengths, form separate C₁₂H₁₀N₄ and C₇H₆O₂ groups, and the shortest contact between those is H–N at 1.65 Å. Between atoms other than H it is O–N at 2.67 Å.", "No moments survive from a start with parallel spins.", "The band gap is indirect, from the zone-boundary point k = (0.5, 0, −0.5) to the zone-boundary point k = (0, 0.5, 0). The least direct gap lies at the zone-boundary point k = (0.5, 0, −0.5). Here k is in the reciprocal axes of the conventional cell."]}, "run_times": {"relaxation_and_ground_state": ["The learned potential PET-MAD, first guess at the structure, which DFT may not use (56 atoms): 32 s on 4 vCPUs (Intel Xeon).", "r²SCAN+rVV10 single point, 2 runs (56 atoms, 20 k-points, spin-polarised): 14 to 15 s each on 16 vCPUs (AMD EPYC).", "r²SCAN+rVV10 relaxation, 5 runs (56 atoms): from 13 s (20 k-points, 2 steps) to 32 s (20 k-points, 16 steps) on 16 vCPUs (AMD EPYC), summing to 1.8 min.", "r²SCAN+rVV10 single point with band energies, 2 runs (56 atoms, 20 k-points): 9 s (bands at 22 k-points) and 17 s (bands at 94 k-points) on 16 vCPUs (AMD EPYC).", "Together these used 45 vCPU-minutes."]}}